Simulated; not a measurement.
{"formula": "NiFe2O4", "space_group": "Imma", "property": "the optical frequencies, with the atoms that move in each", "method": {"name": "lattice dynamics at Γ, starting from the crystal as relaxed in r²SCANh", "program": "our DFT code", "run_in": "r²SCANh", "as_run": ["Our DFT code calculated the vibrations at Γ from displacements in r²SCANh, for the relaxed crystal, in its magnetic order. The force constants come from a coarser k-mesh than usual, on which soft polar vibrations come out too soft."], "in_general": "The harmonic frequencies at the zone centre of the primitive cell are calculated in the ground state's own method and magnetic order, for a metal or an insulator. They leave out the longitudinal shift, anharmonicity and the rest of the zone, so they can't show that a crystal is stable. Against 15 or more crystals' measurements, r²SCAN's and HSE06's highest frequency was typically 2 or 3% off, more if soft. Our DFT code gives the force constants, or VASP the forces on displaced atoms, from which our own scripts take them. The scripts impose the crystal's symmetry and the acoustic sum rule, and find the modes.", "caveats": ["The real crystal is a cubic inverse spinel, with Ni and Fe mixed on the octahedral sites. This is an ordered model of it, in Imma, whose a and b axes lie at 45° to the cube's."]}, "notes": ["Our DFT code calculated the vibrations at Γ from displacements in r²SCANh, for the relaxed crystal, in its magnetic order. The force constants come from a coarser k-mesh than usual, on which soft polar vibrations come out too soft."], "structure": {"cell": {"a": 5.895, "b": 5.878, "c": 8.275}, "sites": [["Ni", "4a", 0, 0, 0], ["Fe", "4c", 0.25, 0.25, 0.25], ["Fe", "4e", 0, 0.25, 0.6214], ["O", "8h", 0, 0.0143, 0.2484], ["O", "8i", 0.2411, 0.25, 0.0091]], "relaxed_in": "r²SCANh", "starting_structure": "a calculated one from the Materials Project"}, "values": {"lowest_optical_vibration_at_Γ_in_cm⁻¹": 146, "highest_vibration_at_Γ_without_the_longitudinal_shift_in_cm⁻¹": 711}, "notes_on_the_results": {"notes": ["Optical vibrations at Γ in cm⁻¹, each with the element that has the largest share of its kinetic energy: 146 (76% Fe), 149 (68% Fe), 162 (66% Ni), 165 (91% Fe), 182 (53% Ni), 202 (52% Fe), 212 (77% Fe), 215 (71% Ni), 217 (78% Fe), 223 (79% Fe), 227 (57% Ni), 319 (99% O), 327 (60% O), 328 (100% O), 334 (99% O), 337 (100% O), 343 (98% O), 348 (48% Fe), 348 (54% Ni), 351 (72% Fe), 371 (57% O), 373 (70% O), 378 (81% Fe), 387 (88% O), 401 (84% O), 406 (80% O), 475 (90% O), 478 (99% O), 484 (98% O), 488 (89% O), 496 (86% O), 550 (85% O), 565 (86% O), 574 (90% O), 578 (86% O), 589 (91% O), 613 (92% O), 690 (98% O), 711 (100% O). In a polar crystal these are the transverse frequencies.", "Each element's frequency in cm⁻¹, if one of its atoms moved in every primitive cell, all in step, with the other atoms held, as a root mean square over sites and directions: Ni 253, Fe 283 and O 463. The root mean square of all the frequencies at Γ, with the three acoustic ones as zero, is 393 cm⁻¹."]}, "run_times": {"this_calculation": ["Our DFT code, r²SCANh finite-difference Γ-point phonons with their ground state (14 atoms, 3×3×3 k-mesh, spin-polarised): 14 min on 16 vCPUs (AMD EPYC)."]}}